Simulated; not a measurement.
{"material": "amorphous SiO₂/largely crystalline HfO₂ with an oxide layer of 50% Dy and 50% Gd, at 3.6×10¹⁴ cations/cm²", "family": "thinner and thicker dipole layers between amorphous silica and largely crystalline hafnia", "design": {"dopant": "Dy", "codopant": "Gd", "share": 50, "cations": 4}, "added_cations_1e14_per_cm2": {"Dy": 1.81, "Gd": 1.81}, "method": "Learned potentials made this structure. NEP89 quenched the two films, and PET-MAD relaxed them, and then, with every mass set to 25 u, melted the middle of the stack at 5000 K, held it at 3200 K for 4.5 ps, cooled it to 1400 K in 9 ps and then to 100 K, and relaxed it. r²SCAN in VASP at 420 eV (PAW, Γ point, dipole correction) then relaxed it for up to 12 steps, towards 0.12 eV/Å. Atoms tagged 0 stayed where the potentials put them, and those tagged 2 moved as one body. A threshold shift is the vacuum step of a blank, which is the same stack with a layer of HfO₂, less this stack's. The learned potential is poor for open 4f shells, so it melted Y in place of Dy, and only the DFT relaxation tells the two apart. There Dy is trivalent, with its 4f electrons held in the core, so their levels are left out of the gap. The learned potential is poor for open 4f shells, so it melted Y in place of Gd, and only the DFT relaxation tells the two apart. There Gd is trivalent, with its 4f electrons held in the core, so their levels are left out of the gap. Our DFT code has no PAW file of Eu, Gd or Yb with 4f in the core, so VASP calculated these cells. The undoped ones are our DFT code's. The blank's layer has as many cations as this one. What HSE06 adds to the blank is taken from a blank with eight. No cell was tested for whether bonds still join the silica to the hafnia.", "check_against_measurements": "At this dose the method failed its check. With La, Al and Y, mean shifts from the blank were 0.165 V off, where predicting no shift gives 0.166, though the three came out in the measured order. From the stack with no layer, which wasn't the check's zero, they were 0.05 V off. The measured values were interpolated or scaled from other doses, and the other elements and quantities are unchecked at this one. Measured with Dy alone, in other stacks: about −0.25 V from a 1 nm cap, of which an unknown share reached the interface (Van Elshocht et al., Journal of Vacuum Science and Technology B 27, 209, 2009). Measured with Gd alone, in other stacks: about −0.35 V from a cap of unknown dose, though +0.11 V without the gate's silicon overlayer (Caraveo-Frescas et al., Applied Physics Letters, 2012).", "limits": "There is no silicon channel, gate metal or fixed charge, and the layer was put at the interface by hand. The potentials have no explicit long-range electrostatics. PET-MAD's energies favour large dipoles more than r²SCAN's do, so it probably exaggerates differences between layers. The slab's free faces can set its gap. The melt's height is fixed by an assumed volume for each oxide, which the added thickness mostly repeats.", "note": "This is one small glass. Its step scatters from glass to glass by 0.6 to 1.2 V, depending on the layer, so only the mean of many is a prediction. A state's shares are of its weight inside VASP's PAW spheres, and another division would give other shares.", "caution": "Some of these results are doubtful; see the notes after them.", "zero_of_the_shifts": "The blank only adds HfO₂ to HfO₂, which should shift nothing, yet its vacuum step lies 0.21 ± 0.05 V from that of the stack with no layer, for an unknown cause. So the zero of these shifts is unsure by about that much, and those from the blank were mostly more negative than the measured ones.", "threshold_shift_of_all_cells_V": {"mean": -0.305, "standard_error": 0.072, "cells": 127, "mean_from_the_stack_with_no_layer": -0.09}, "r2SCAN": {"vacuum_step_hafnia_less_silica_eV": -1.488, "slab_gap_eV": 3.267, "highest_filled_state_shares": {"O": 0.94, "Si": 0.0, "Hf": 0.02, "Dy": 0.03, "Gd": 0.01}, "lowest_empty_state_shares": {"O": 0.24, "Si": 0.0, "Hf": 0.76, "Dy": 0.0, "Gd": 0.0}, "threshold_shift_V": 0.974, "largest_force_left_eV_per_angstrom": 0.348, "dopants": {"Dy": {"effective_coordination_number": 4.91, "oxygen_bond_angstrom": 2.223, "share_of_its_oxygens_on_Si": 0.5, "share_of_its_oxygens_on_Hf": 0.6}, "Gd": {"effective_coordination_number": 5.73, "oxygen_bond_angstrom": 2.315, "share_of_its_oxygens_on_Si": 0.7, "share_of_its_oxygens_on_Hf": 0.5}}, "Si_O_Si_bridges": 41, "oxygens_on_one_Si": 14, "O_O_bonds": 0}, "structure_from_the_learned_potentials": {"cell_angstrom": [10.5, 10.5, 28.0], "elements": "O O O Si O O Si O O Si Si Si O O Si Si O Si O Si O Si Si Si O O Si O Si O O O Si Si O O Si O O Si O O Si O O O O O O O O O O Si O Si Si O O Si O O O O O O O O Si O O O O Hf Hf O O O O O O O O Hf Hf O O Hf O O O Hf O O O O Hf Hf O O O O Hf O Hf O O O Hf O Hf Hf O O O O O Hf Hf Hf O O O Hf Hf O O Hf O Hf O O O Hf O Hf O O O O Hf O Hf O O O O O Dy Dy O Gd O Gd", "tags": "0110111100111100010000100000110111010111101111010000110011100111100010102121122122212112121111111122221112222122121112211221221112222211211222111111111111", "positions_angstrom": [[9.99, 1.163, 5.349], [6.396, 0.922, 10.968], [3.48, 6.072, 12.796], [6.334, 0.602, 7.138], [10.47, 8.471, 9.293], [7.109, 5.302, 12.401], [7.879, 3.936, 12.038], [0.77, 0.449, 9.499], [8.33, 4.993, 7.841], [7.31, 4.896, 9.105], [10.376, 1.759, 9.261], [3.554, 7.775, 9.131], [8.127, 9.595, 10.594], [0.629, 2.967, 10.054], [10.016, 8.405, 7.729], [2.273, 7.023, 6.959], [2.165, 5.665, 6.06], [7.058, 6.648, 11.531], [5.89, 4.426, 8.425], [10.462, 2.546, 6.138], [2.137, 4.033, 8.13], [7.879, 7.685, 5.915], [0.071, 4.222, 13.886], [8.198, 4.75, 6.224], [9.816, 9.944, 7.228], [5.176, 10.099, 6.586], [4.969, 8.501, 6.808], [7.59, 0.715, 6.12], [2.56, 4.826, 12.296], [6.962, 6.286, 9.936], [8.616, 7.689, 7.353], [10.265, 9.48, 15.603], [1.248, 2.117, 17.829], [8.367, 9.107, 12.121], [2.608, 6.528, 8.484], [7.903, 3.967, 10.35], [9.007, 10.452, 5.903], [3.269, 2.374, 9.89], [0.616, 2.753, 14.321], [7.576, 0.448, 9.948], [7.695, 1.465, 14.735], [3.49, 7.952, 6.364], [4.157, 7.399, 12.17], [8.392, 7.502, 11.856], [8.836, 1.481, 9.725], [1.831, 0.171, 13.73], [8.546, 9.016, 5.152], [9.23, 3.898, 12.939], [6.987, 0.029, 8.503], [0.841, 7.789, 7.008], [8.214, 6.169, 5.381], [1.482, 3.083, 5.777], [3.887, 7.32, 10.601], [2.002, 9.257, 12.936], [6.249, 7.796, 6.07], [5.566, 3.624, 7.026], [2.142, 3.496, 9.655], [5.779, 7.377, 12.266], [2.58, 9.078, 9.1], [2.477, 4.132, 6.545], [10.492, 2.224, 7.72], [5.595, 6.217, 15.236], [7.084, 9.402, 13.138], [3.58, 8.748, 12.845], [1.449, 9.302, 11.411], [5.664, 2.043, 7.338], [4.088, 3.887, 6.398], [4.992, 8.235, 8.397], [1.174, 9.445, 9.848], [6.736, 4.058, 5.977], [0.032, 5.305, 15.146], [9.41, 3.754, 5.794], [3.548, 0.358, 20.835], [8.835, 0.308, 18.802], [2.136, 5.614, 21.32], [3.292, 3.484, 12.856], [2.197, 8.93, 19.105], [8.757, 2.116, 22.799], [8.759, 9.112, 22.8], [2.07, 5.691, 19.136], [1.021, 0.365, 21.034], [6.272, 3.866, 21.035], [0.699, 9.115, 22.846], [4.459, 2.634, 19.049], [10.052, 0.364, 22.426], [0.404, 3.515, 17.784], [2.522, 4.726, 10.679], [2.137, 9.114, 21.32], [7.936, 2.186, 19.234], [8.758, 5.616, 22.802], [3.329, 6.323, 17.035], [8.81, 4.093, 18.598], [7.75, 0.458, 17.164], [6.845, 2.785, 12.477], [5.085, 2.941, 15.548], [1.199, 8.034, 13.622], [3.308, 7.364, 18.771], [6.701, 7.821, 15.011], [8.8, 7.359, 20.842], [3.507, 9.112, 22.793], [8.8, 0.36, 20.843], [0.698, 2.115, 22.847], [10.418, 7.514, 14.97], [4.921, 4.127, 18.033], [6.543, 0.853, 13.214], [6.273, 0.367, 21.034], [3.547, 3.862, 20.836], [1.019, 3.864, 21.032], [4.8, 7.364, 22.421], [9.826, 5.853, 18.03], [7.388, 9.115, 21.327], [2.135, 2.115, 21.319], [5.802, 9.543, 15.615], [5.946, 2.115, 22.848], [7.836, 3.648, 16.953], [1.017, 7.379, 16.674], [0.173, 1.011, 18.365], [4.8, 0.363, 22.42], [10.052, 3.864, 22.426], [1.347, 5.408, 17.153], [2.481, 2.266, 18.95], [1.022, 7.364, 21.033], [6.273, 7.366, 21.036], [6.751, 2.144, 16.403], [4.8, 3.864, 22.42], [5.947, 5.614, 22.848], [7.368, 7.898, 17.001], [4.484, 4.873, 16.185], [4.881, 8.406, 18.364], [7.387, 2.116, 21.326], [3.505, 2.112, 22.79], [3.507, 5.616, 22.791], [0.7, 5.613, 22.846], [10.052, 7.364, 22.425], [4.652, 1.195, 13.241], [8.572, 7.378, 18.578], [3.549, 7.36, 20.835], [5.36, 1.252, 17.93], [9.823, 8.979, 18.487], [8.797, 3.863, 20.843], [7.388, 5.615, 21.328], [5.947, 9.117, 22.847], [6.135, 9.613, 17.557], [7.44, 9.232, 19.236], [1.069, 4.968, 12.846], [7.592, 5.601, 19.22], [1.84, 1.318, 16.541], [2.599, 4.15, 15.95], [10.14, 0.707, 14.353], [1.056, 9.566, 17.343], [8.52, 7.372, 14.54], [2.935, 2.142, 14.627], [9.524, 10.013, 12.739], [4.694, 2.46, 11.413]]}, "structure_after_r2SCAN": {"cell_angstrom": [10.5, 10.5, 28.0], "elements": "O O O Si O O Si O O Si Si Si O O Si Si O Si O Si O Si Si Si O O Si O Si O O O Si Si O O Si O O Si O O Si O O O O O O O O O O Si O Si Si O O Si O O O O O O O O Si O O O O Hf Hf O O O O O O O O Hf Hf O O Hf O O O Hf O O O O Hf Hf O O O O Hf O Hf O O O Hf O Hf Hf O O O O O Hf Hf Hf O O O Hf Hf O O Hf O Hf O O O Hf O Hf O O O O Hf O Hf O O O O O Dy Dy O Gd O Gd", "tags": "0110111100111100010000100000110111010111101111010000110011100111100010102121122122212112121111111122221112222122121112211221221112222211211222111111111111", "positions_angstrom": [[9.99, 1.163, 5.349], [6.516, 0.972, 10.91], [3.567, 5.872, 12.747], [6.334, 0.602, 7.138], [10.49, 8.422, 9.282], [7.32, 5.282, 12.447], [7.878, 3.836, 12.002], [0.769, 0.397, 9.516], [8.33, 4.993, 7.841], [7.31, 4.896, 9.105], [10.424, 1.734, 9.253], [3.579, 7.75, 9.149], [8.331, 9.64, 10.463], [0.717, 2.908, 10.066], [10.016, 8.405, 7.729], [2.273, 7.023, 6.959], [2.165, 5.665, 6.06], [7.126, 6.604, 11.554], [5.89, 4.426, 8.425], [10.462, 2.546, 6.138], [2.137, 4.033, 8.13], [7.879, 7.685, 5.915], [0.138, 3.838, 13.686], [8.198, 4.75, 6.224], [9.816, 9.944, 7.228], [5.176, 10.099, 6.586], [4.969, 8.501, 6.808], [7.59, 0.715, 6.12], [2.69, 4.596, 12.275], [6.946, 6.246, 9.97], [8.616, 7.689, 7.353], [10.232, 8.956, 15.495], [1.15, 1.529, 17.641], [8.451, 9.105, 11.98], [2.608, 6.528, 8.484], [7.823, 3.902, 10.325], [9.007, 10.452, 5.903], [3.277, 2.154, 9.642], [0.628, 2.35, 14.083], [7.666, 0.465, 9.89], [7.7, 1.091, 14.69], [3.49, 7.952, 6.364], [4.209, 7.244, 12.182], [8.438, 7.503, 11.741], [8.874, 1.538, 9.671], [1.754, -0.241, 13.786], [8.546, 9.016, 5.152], [9.295, 3.634, 12.761], [6.987, 0.029, 8.503], [0.841, 7.789, 7.008], [8.214, 6.169, 5.381], [1.482, 3.083, 5.777], [3.99, 7.266, 10.601], [1.941, 8.926, 12.9], [6.249, 7.796, 6.07], [5.566, 3.624, 7.026], [2.221, 3.354, 9.58], [5.832, 7.218, 12.39], [2.612, 9.058, 9.098], [2.477, 4.132, 6.545], [10.492, 2.224, 7.72], [5.681, 5.318, 15.163], [7.118, 9.493, 12.82], [3.537, 8.508, 12.896], [1.498, 9.156, 11.371], [5.664, 2.043, 7.338], [4.088, 3.887, 6.398], [4.992, 8.235, 8.397], [1.193, 9.39, 9.835], [6.736, 4.058, 5.977], [0.107, 4.849, 15.003], [9.41, 3.754, 5.794], [3.491, -0.297, 20.595], [8.744, -0.359, 18.572], [2.079, 4.96, 21.08], [3.39, 3.267, 12.869], [2.157, 8.327, 18.937], [8.7, 1.461, 22.559], [8.702, 8.457, 22.56], [2.01, 5.069, 18.927], [0.964, -0.29, 20.794], [6.215, 3.211, 20.795], [0.642, 8.461, 22.606], [4.396, 1.787, 18.896], [9.996, -0.291, 22.187], [0.35, 2.946, 17.607], [2.82, 4.454, 10.656], [2.08, 8.46, 21.08], [7.779, 1.531, 18.949], [8.701, 4.961, 22.562], [3.373, 5.63, 16.875], [8.81, 3.493, 18.395], [7.661, -0.255, 16.927], [6.776, 2.794, 12.528], [5.123, 2.221, 15.414], [1.146, 7.626, 13.444], [3.229, 6.747, 18.545], [6.692, 6.957, 14.94], [8.743, 6.704, 20.602], [3.45, 8.457, 22.553], [8.744, -0.295, 20.603], [0.641, 1.461, 22.607], [10.424, 7.064, 14.824], [4.964, 3.262, 17.897], [6.5, 0.821, 13.088], [6.216, -0.288, 20.794], [3.49, 3.207, 20.596], [0.962, 3.21, 20.792], [4.743, 6.71, 22.181], [9.81, 5.256, 17.82], [7.331, 8.461, 21.087], [2.078, 1.461, 21.079], [5.673, 8.596, 15.451], [5.889, 1.46, 22.608], [7.867, 3.094, 16.766], [1.095, 6.843, 16.524], [0.041, 0.454, 18.19], [4.743, -0.291, 22.18], [9.996, 3.209, 22.186], [1.327, 4.824, 16.94], [2.406, 1.589, 18.737], [0.965, 6.709, 20.793], [6.216, 6.711, 20.796], [6.751, 1.551, 16.403], [4.743, 3.209, 22.18], [5.89, 4.959, 22.608], [7.333, 7.157, 16.871], [4.478, 4.114, 16.123], [4.846, 7.74, 18.261], [7.33, 1.461, 21.086], [3.448, 1.458, 22.55], [3.45, 4.961, 22.551], [0.643, 4.959, 22.606], [9.995, 6.709, 22.186], [4.576, 0.931, 12.905], [8.567, 6.74, 18.403], [3.492, 6.705, 20.595], [5.247, 0.442, 17.742], [9.783, 8.369, 18.291], [8.74, 3.208, 20.603], [7.33, 4.96, 21.088], [5.89, 8.462, 22.608], [6.064, 8.888, 17.332], [7.387, 8.578, 19.02], [1.155, 4.66, 12.706], [7.58, 4.968, 19.013], [1.675, 0.742, 16.332], [2.579, 3.47, 15.894], [10.093, 0.348, 14.425], [1.042, 9.014, 17.196], [8.537, 6.888, 14.405], [2.91, 1.652, 14.413], [9.68, 9.799, 12.694], [4.692, 2.384, 11.199]]}, "notes_on_the_results": {"known_limit": "Where our DFT code holds a lanthanide's 4f shell in the core, it uses pslibrary's PAW files with an added f projector. That projector was set by agreement with VASP, so a repeat in VASP isn't wholly independent. "}, "run_times": ["melt and quench of 2 cells with the learned potential PET-MAD, 64 runs (154 atoms): 1,922 to 4,210 s each on 4 vCPUs (AMD EPYC, Intel Xeon).", "r²SCAN relaxation in VASP, 128 runs (154 atoms): 624 to 10,352 s each on 16 vCPUs (AMD EPYC, Intel Xeon).", "HSE06 single point in VASP, 4 runs (154 atoms): 999 to 1,909 s each on 16 vCPUs (AMD EPYC, Intel Xeon)."]}